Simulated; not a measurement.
{"formula": "GdInO3", "space_group": "P6_3cm", "property": "vacancy", "of": {"defect": "O vacancy", "site": ["O", "4b", "1/3", "2/3", 0.2452], "charge": 0}, "method": {"name": "r²SCAN supercell, relaxed in a fixed cell", "program": "dft", "known_error": "In 25 pure metals the vacancy's energy was 0.3 eV from the measured one on average and up to 1.1 eV off, and O's in twelve oxides 0.8 eV and up to 1.9; no alloy or metallic compound was checked, and of magnetic compounds only two oxides, whose O vacancies were 0.3 and 0.9 eV too high."}, "notes": ["It is in a ferrimagnetic supercell of 90 atoms that repeats every 11.0 Å.", "In the compound the chemical potential of O is at most its element's, and wherever it is lower, the vacancy costs less by as much.", "Only the neutral defect was calculated, though in a crystal with a gap a charged one may cost less.", "An element's sites are numbered in the order in which the structure lists them.", "The remaining notes are on the crystal's structure and ground state.", "The gap of an oxide of Zn, Cd, In or tetravalent Sn in r²SCAN is often half the real one.", "r²SCAN can choose the wrong magnetic order, or give one to a crystal that really has none."], "caution": "The crystal's structure or ground state is in some doubt; see the notes after the results.", "values": {"formation_energy_with_its_atom_put_in_its_element_eV": 4.05, "the_same_with_no_atom_moved_eV": 4.43, "element_as": "O₂ molecules", "change_of_net_moment_muB": 0.0}, "structure": {"cell": {"a": 6.358, "c": 12.344}, "sites": [["Gd", "2a", 0, 0, 0], ["Gd", "4b", "1/3", "2/3", 0.0363], ["In", "6c", 0.3335, 0, 0.2708], ["O", "2a", 0, 0, 0.3], ["O", "4b", "1/3", "2/3", 0.2452], ["O", "6c", 0.3065, 0, 0.101], ["O", "6c", 0.3611, 0, 0.4392]], "relaxed_in": "r²SCAN", "starting_structure": "a measured one from the Crystallography Open Database"}, "ground_state": {"method": "r²SCAN", "program": "dft", "energy_above_hull_meV_per_atom": 0, "magnetic_order": "ferrimagnetic", "kind_of_order_is_decided_in_this_method": false}, "notes_on_the_results": {"notes": ["Of the sites that DFT relaxed, the cheapest is O2.", "Relaxing moves the nearest atoms: 3 In by 0.18 Å inwards on average. The only distance that shortens by 0.4 Å or more, to under 3.6 Å, is Gd–O, from 3.59 to 3.18 Å.", "The crystal's gap in r²SCAN is 2.41 eV, and the vacancy leaves 2.0 electrons in it, about 1.1 eV above the valence band.", "A learned potential (PET-OMat) gave DFT its first guesses, and found no other low minimum by pushing the atoms around this vacancy. Also relaxed: O1, 0.15 eV higher (its largest move is In's 0.16 Å and its highest filled level lies about 1.0 eV above the valence band); O4, 0.47 eV higher (its largest move is In's 0.26 Å and its highest filled level lies about 1.4 eV above the valence band); O3, 0.68 eV higher (its largest move is In's 0.25 Å and its highest filled level lies about 1.6 eV above the valence band).", "The remaining notes are on the crystal's structure and ground state.", "Learned potentials relaxed some other structures of this formula and put them higher, and DFT didn't calculate them, so one may still be lower.", "The magnetic order is undecided, since the lowest states are too close to rank with confidence.", "The gap depends on the order: in r²SCAN and on the same k-points, another state, with opposed spins and no net moment, has a gap that is 0.12 eV wider."]}, "run_times": {"this_property": ["The learned potential PET-OMat, relaxations of a supercell with a vacancy (89 atoms, 4 defect positions): 39 s on 16 vCPUs (Intel Xeon).", "r²SCAN relaxation in a fixed cell, 5 runs (2×2×2 k-mesh, spin-polarised): from 66 s (89 atoms, 5 steps) to 1.9 min (89 atoms, 7 steps) on 16 vCPUs (AMD EPYC), summing to 7.1 min.", "r²SCAN single point, 7 runs (spin-polarised): from 26 s (30 atoms, 81 k-points) to 2.4 min (89 atoms, 3×3×3 k-mesh) on 16 vCPUs (AMD EPYC), summing to 8.2 min.", "r²SCAN single point (30 atoms, 24 k-points, spin-polarised): 42 s on 4 vCPUs (AMD EPYC).", "Together these used 4.3 vCPU-hours.", "Its runs, timed or not, include those on the perfect crystal, but not any shared ones behind its element's energy."]}}